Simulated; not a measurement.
{"formula": "Sc3Mg2Ir", "space_group": "Cmmm", "property": "relaxed structure and formation energy", "method": {"name": "r²SCAN", "program": "dft", "known_error": "On alloys and other crystals with few anions or none in our tests, it missed measured formation enthalpies by 0.05 eV per atom and volumes by 1.5% on average. Its competing phases and elements may have used any of our builds. Put on one zero, their energies agreed within 0.13 meV per atom in nine of ten, but about one magnetic run in fifty ended in another state."}, "notes": ["A learned potential took the relaxation's first steps, and DFT finished it. No distortion of lower symmetry was looked for, except any that an order of spins or orbitals brings, so the crystal may be unstable against one.", "The values with spin–orbit coupling rest on a further run, with no atom moved. All the others leave it out.", "The hull is built from a list of measured and predicted phases of these elements, in the same method. Most of those were relaxed by a learned potential and then loosely by DFT, which in a few left the potential's cell as it was.", "In our tests the cohesive energies of 22 transition metals missed by 0.4 eV per atom on average, and a compound carries its elements' errors in proportion.", "The states at the Fermi level are averaged over about 0.1 eV.", "A label such as Sc1 counts that element's sites, in the structure's order.", "The formation energy is relative to hcp Sc (ferromagnetic in r²SCAN, unlike the real metal; the moments lower that metal by about 40 meV per Sc atom), hcp Mg and fcc Ir.", "Our list of phases has no other structure of this formula, so none was compared."], "values": {"formation_energy_eV_per_atom": -0.443, "energy_above_hull_meV_per_atom": 29, "cohesive_energy_eV_per_atom": 4.21, "band_gap_eV": 0.0, "states_at_fermi_level_per_eV_per_atom": 0.59, "unenhanced_sommerfeld_coefficient_mJ_per_K2_per_mol_of_atoms": 1.39, "density_g_per_cm3": 5.05, "volume_Å3_per_atom": 20.59, "magnetic_order": "none", "formation_energy_with_spin_orbit_eV_per_atom": -0.439, "band_gap_with_spin_orbit_eV": 0.0, "states_at_fermi_level_with_spin_orbit_per_eV_per_atom": 0.59, "dimensions_of_bonding": 3, "is_polar": false, "nearest_neighbours_Å": {"Sc–Ir": 2.78, "Sc–Mg": 2.88}, "neighbours": {"Sc1": "2 Ir at 2.78 Å, 6 Mg (2 at 2.88, 2 at 3.11 and 2 at 3.13 Å) and 5 Sc (1 at 3.30 and 4 at 3.43 Å)", "Sc2": "3 Ir (1 at 2.82 and 2 at 2.85 Å), 5 Mg at 2.94 to 3.27 Å and 5 Sc (1 at 3.14, 2 at 3.17 and 2 at 3.43 Å)", "Mg1": "8 Sc (4 at 3.13 and 4 at 3.27 Å) and 4 Mg at 3.33 Å", "Mg2": "8 Sc (4 at 2.88 and 4 at 2.94 Å) and 4 Ir at 3.26 Å", "Mg3": "8 Sc (2 at 3.09, 2 at 3.11 and 4 at 3.18 Å) and 4 Mg (2 at 3.33 and 2 at 3.36 Å)", "Ir": "8 Sc (2 at 2.78, 2 at 2.82 and 4 at 2.85 Å) and 2 Mg at 3.26 Å"}, "shortest_distances_of_other_pairs_Å": {"Ir–Ir": 3.51}, "lowest_mixture_of_other_formulas": [{"formula": "Sc11Ir4", "space_group": "Fm-3m", "share_of_atoms": 0.625, "formation_energy_eV_per_atom": -0.746, "structure_is_from": "the Materials Project"}, {"formula": "ScMg7", "space_group": "I4/mmm", "share_of_atoms": 0.333, "formation_energy_eV_per_atom": -0.017, "structure_is_from": "Alexandria"}, {"formula": "Mg", "share_of_atoms": 0.042}], "energy_above_that_mixture_meV_per_atom": 29}, "structure": {"cell": {"a": 4.731, "b": 14.149, "c": 7.384}, "sites": [["Sc", "4k", 0, 0, 0.2767], ["Sc", "8n", 0, 0.3244, 0.2875], ["Mg", "2b", 0.5, 0, 0], ["Mg", "2c", 0.5, 0, 0.5], ["Mg", "4i", 0, 0.1656, 0], ["Ir", "4j", 0, 0.1585, 0.5]], "relaxed_in": "r²SCAN", "before_relaxation": {"source": "a calculated one from the Alexandria database", "space_group": "Cmmm", "cell": {"a": 4.733, "b": 14.206, "c": 7.396}, "sites": [["Sc", "4k", 0, 0, 0.2758], ["Sc", "8n", 0, 0.3244, 0.287], ["Mg", "2b", 0.5, 0, 0], ["Mg", "2c", 0.5, 0, 0.5], ["Mg", "4i", 0, 0.1655, 0], ["Ir", "4j", 0, 0.1575, 0.5]]}}, "notes_on_the_results": {"notes": ["The relaxed crystal is itself among the listed phases, one from Alexandria.", "No lower state came from starting with parallel or opposed spins."]}, "run_times": {"relaxation_and_ground_state": ["The learned potential PET-MAD, first guess at the structure, which DFT may not use (12 atoms): 12 s on 4 vCPUs (AMD EPYC).", "r²SCAN single point, 8 runs (12 atoms): from 14 s (144 k-points, light settings) to 42 s (144 k-points, spin-polarised, light settings) on 4 vCPUs (AMD EPYC), summing to 3.6 min.", "r²SCAN single point, 4 runs (12 atoms): from 12 s to 16 s (both of those: 144 k-points, spin-polarised, light settings) on 16 vCPUs (AMD EPYC), summing to 55 s.", "r²SCAN relaxation (12 atoms, 144 k-points, 6 steps): 14 s on 16 vCPUs (AMD EPYC).", "r²SCAN single point with band energies (12 atoms, 192 k-points, bands at 190 k-points): 14 s on 16 vCPUs (AMD EPYC).", "r²SCAN single point with density of states (12 atoms, 72 k-points, 576-point k-mesh for the density of states): 12 s on 16 vCPUs (AMD EPYC).", "r²SCAN+SOC single point with density of states (12 atoms, 72 k-points, 576-point k-mesh for the density of states): 31 s on 16 vCPUs (AMD EPYC).", "Together these used 49 vCPU-minutes."]}}